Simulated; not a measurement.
{"formula": "Sr2ScPd4Sb3", "space_group": "P-4m2", "property": "Bader charges", "method": {"name": "r²SCAN, with Bader's analysis of the density", "program": "our DFT code", "known_error": "In our tests on over 100 crystals, our DFT code's and VASP's mean charges of an element differed by 0.01 e in the median, and by about 0.3 e at most, in perchlorates, where our DFT code's match a calculation with all the electrons."}, "notes": ["Sites are numbered by element in the order of the structure's list, and are given only where an element's atoms differ by 0.05 e or more.", "A Bader charge is not an oxidation state: in a salt it's usually smaller, and in an alloy it also counts how the atoms share the space.", "Our own script averages the atoms' charges, and gives any maximum of the density on a bond between two like atoms of a non-metal or metalloid to those atoms.", "Electrons between the atoms, as in an electride, count as an atom's unless the density has a maximum there.", "The values leave out spin–orbit coupling."], "structure": {"cell": {"a": 4.508, "c": 11.34}, "sites": [["Sr", "2g", 0, 0.5, 0.2668], ["Sc", "1a", 0, 0, 0], ["Pd", "1c", 0.5, 0.5, 0.5], ["Pd", "1d", 0, 0, 0.5], ["Pd", "2g", 0, 0.5, 0.8638], ["Sb", "1b", 0.5, 0.5, 0], ["Sb", "2g", 0, 0.5, 0.6299]], "relaxed_in": "r²SCAN", "starting_structure": "a calculated one from the Alexandria database"}, "values": {"mean_charges_e": {"Sr": 1.4, "Sc": 1.5, "Pd": -0.85, "Sb": -0.3}, "charges_of_unlike_sites_e": {"Pd1": -0.55, "Pd2": -0.53, "Pd3": -1.16, "Sb1": -0.53, "Sb2": -0.19}, "mean_basin_volumes_Å3": {"Sr": 19.4, "Sc": 13.1, "Pd": 24.1, "Sb": 27.3}}, "ground_state": {"method": "r²SCAN", "program": "our DFT code", "energy_above_hull_meV_per_atom": 81, "magnetic_order": "none"}, "run_times": {"this_property": ["Our DFT code, r²SCAN single point with Bader charges (10 atoms, 384 k-points): 38 s on 4 vCPUs (AMD EPYC)."]}}